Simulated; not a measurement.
{"formula": "PbY5Te4", "space_group": "I4/m", "property": "optical response and colour of a metal", "method": {"name": "r²SCAN+rVV10", "program": "dft", "known_error": "In our tests on 21 metals, its reflectance near 633 nm missed the measured one by 4 percentage points in the median, but by 19 to 28 in copper, TiN and AuAl₂, and in an earlier test by 38 in VN."}, "notes": ["The spectrum is that of independent particles, without local fields or spin–orbit coupling. The free electrons' damping isn't calculated, but taken as 0.1 eV. The transitions between bands are smeared by 0.1 eV, and their lifetimes, which would smooth peaks and dips, are left out.", "A reflectance is a flat surface's at normal incidence, and the colour is that of its mirror reflection in daylight. They and ε are means over polarisations. The film is free-standing and has that mean ε, and the sunlight is AM1.5G. The sphere is far smaller than the wavelength, and a value for a range is a mean over photon energy.", "The lowest plasmon is taken as the first energy at which ε₁ rises through zero with an ε₂ under 2, or under 5 if that zero is sharp. The strongest peak of energy loss can lie far higher."], "values": {"unscreened_plasma_energy_of_free_electrons_eV": 4.17, "least_unscreened_plasma_energy_over_polarisations_eV": 3.92, "polarisation_of_plasmon_and_onset": "along c", "lowest_plasmon_eV": 1.41, "interband_onset_eV": null, "width_of_clear_window_above_plasmon_eV": 0.0, "reflectance_percent": {"450 nm": 31, "550 nm": 35, "633 nm": 32, "650 nm": 31}, "permittivity_at_633_nm": {"ε1": 6.0, "ε2": 7.9}, "interband_ε2": {"0.5 eV": 16, "0.75 eV": 4.3, "1 eV": 2.1, "1.25 eV": 2.0, "1.5 eV": 2.9, "2 eV": 8.0, "3 eV": 6.3, "5 eV": 8.2}, "colour_CIELAB": {"L*": 65, "a*": -4, "b*": 4, "C*": 5}, "sunlight_absorbed_by_an_opaque_piece_percent": 56, "daylight_through_a_10_nm_film_percent": 44, "width_of_hyperbolic_range_eV": 0.0, "absorption_of_a_small_sphere_in_water_um2_per_um3": {"400 to 700 nm": 18, "700 to 1350 nm": 17}, "mean_interband_ε2_from_800_to_2500_nm": 4.0}, "structure": {"cell": {"a": 9.764, "c": 6.16}, "sites": [["Pb", "2a", 0, 0, 0], ["Y", "2b", 0, 0, 0.5], ["Y", "8h", 0.1003, 0.2934, 0], ["Te", "8h", 0.1975, 0.5975, 0]], "relaxed_in": "r²SCAN+rVV10", "starting_structure": "a calculated one from the Alexandria database"}, "ground_state": {"method": "r²SCAN+rVV10", "program": "dft", "energy_above_hull_meV_per_atom": 7, "magnetic_order": "none"}, "notes_on_the_results": {"notes": ["The free electrons' plasma energy is 4.17 eV (3.9 across c and 4.6 along c). The plasmon is given for light polarised along c, where the crystal conducts best. With the transitions between bands, the lowest plasmon lies at 1.41 eV, where that polarisation's ε₁ rises through zero and ε₂, with the free electrons' part, is 3.1. With such a loss a zero counts only if its width is under a fifth of its energy, and this one's width is 0.27 eV, which depends on the assumed damping. By axis, the lowest plasmons are: none under 8 eV (a zero at 1.40 eV is too damped) across c and 1.41 eV along c.", "Up to 8 eV, the mean ε₂ of the transitions between bands has local peaks of 9.0 at 2.2 eV and 9.5 at 4.4 eV. For light polarised along c, the ε₂ of the transitions between bands is already over 1 at 0.3 eV, the lowest energy that is looked at, so no onset is given. It is over 1 at the plasmon, so no clear window, in which it would stay under 1, opens there.", "Between 0.5 and 5 eV, a small sphere of it in water absorbs with its most prominent peak at 1.25 eV, where its cross-section for each volume is 46 μm² per μm³ and ε is −3.5 + 2.8i for the polarisation that absorbs most. The sphere's plasmon needs ε₁ near −3.5 and a small ε₂.", "From 6.00 eV to 6.08 eV, ε₁ is negative for one polarisation and positive for another. But to count as hyperbolic it has to be larger in size than ε₂ in both, and no such range is 0.05 eV wide. Within that stretch it comes nearest at 6.02 eV, where ε is 0.13 + 8.6i across c and −0.16 + 8.9i along c."]}, "run_times": {"this_property": ["r²SCAN+rVV10 single point with independent-particle optics (10 atoms, 256 k-points, 128-point k-mesh for the optics, 175 bands, k·p interpolation between the k-points): 44 s on 16 vCPUs (Intel Xeon)."]}}